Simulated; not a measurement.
{"formula": "CaAl12O19", "space_group": "P6_3/mmc", "property": "elastic stiffness", "method": {"name": "r²SCAN, from the stresses under small strains with the atoms relaxed, at 0 K", "program": "dft", "known_error": "In our tests of r²SCAN on semiconductors and insulators without moments, the bulk modulus was typically 6% from the measured one (167 crystals), and the shear modulus 4%, mostly too high (57)."}, "notes": ["The remaining notes are on the crystal's structure and ground state.", "The gap in r²SCAN is typically 20 to 30% too narrow, by our tests."], "caution": "Some of these results are doubtful; see the notes after them.", "structure": {"cell": {"a": 5.562, "c": 21.818}, "sites": [["Ca", "2c", "1/3", "2/3", 0.25], ["Al", "2a", 0, 0, 0], ["Al", "2b", 0, 0, 0.25], ["Al", "4f", "1/3", "2/3", 0.5283], ["Al", "4f", "1/3", "2/3", 0.6912], ["Al", "12k", 0.1683, 0.3366, 0.1095], ["O", "4e", 0, 0, 0.1502], ["O", "4f", "1/3", "2/3", 0.0546], ["O", "6h", 0.8184, 0.6368, 0.25], ["O", "12k", 0.155, 0.31, 0.5523], ["O", "12k", 0.4966, 0.9932, 0.1494]], "relaxed_in": "r²SCAN", "starting_structure": "a calculated one from the Materials Project"}, "values": {"bulk_modulus_GPa": null, "shear_modulus_GPa": null, "young_modulus_GPa": null, "poisson_ratio": null, "elastically_stable": null, "elastic_constants_GPa": null, "density_g_per_cm3": 3.8}, "measured": ["Measured: density 3.79 g/cm³ (theoretical (fully dense) density).", "Measured: density 3.731 g/cm³ (hexagonal)."], "ground_state": {"method": "r²SCAN", "program": "dft", "energy_above_hull_meV_per_atom": 2, "magnetic_order": "none"}, "notes_on_the_results": {"notes": ["A strain of about 1% moves atoms by up to 0.16 Å, too far for the stresses to be taken as linear in it, so there are no reliable elastic constants. The crystal is very soft along that motion, or unstable. Atoms of the site Al2, counting that element's sites in the structure's order, move furthest, one of them roughly along c, under the strain ε₁ = −0.2%, ε₂ = −0.8%, ε₄ = −0.7%, ε₅ = +1.3%, ε₆ = −0.9% (x along a and y in the plane of a and b).", "A linear fit to the stresses all the same gives, in GPa, C₁₁ = 412, C₁₂ = 193, C₁₃ = 99.6, C₃₃ = 375, C₄₄ = 107 (atoms relaxed under strains of about 1%, x along a and y in the plane of a and b). Hill's mean of those gives a bulk modulus of 218 GPa and a shear modulus of 117 GPa. These numbers may be far off, and don't count as results."]}, "run_times": {"this_property": ["r²SCAN relaxation in a fixed cell for the elastic constants, 4 runs (64 atoms, 54 k-points): from 43 s (6 steps) to 6.6 min (17 steps) on 16 vCPUs, summing to 16 min."]}}